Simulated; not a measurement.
{"formula": "Ca8AuSb5", "space_group": "I-4", "property": "spin–orbit splittings at the band edges", "method": {"name": "r²SCAN with spin–orbit coupling", "program": "dft", "known_error": "In our tests on 11 semiconductors with no atom heavier than tellurium, r²SCAN's split-off energies were typically 5% under the measured ones (in Carrier and Wei, arXiv:cond-mat/0403409), while its gaps are usually too narrow, and its spin splittings have had only one test against measurement (Sakano et al., arXiv:1205.3005)."}, "notes": ["The bands, and so the gap, were made self-consistent with spin–orbit coupling, with no atom moved.", "Coordinates of k are in the reciprocal axes of the conventional cell.", "The remaining notes are on the crystal's structure and ground state.", "Without spin–orbit coupling, a narrow gap in r²SCAN+rVV10 of a compound of Sb, Te, Hg or Tl can be too wide as well as too narrow.", "With spin–orbit coupling a gap in r²SCAN+rVV10 is usually too narrow, so it needn't be nearer the real one than the gap without."], "caution": "Some of these results are doubtful; see the notes after them.", "structure": {"cell": {"a": 9.39, "c": 9.395}, "sites": [["Ca", "8g", 0.0724, 0.329, 0.9525], ["Ca", "8g", 0.077, 0.1813, 0.3133], ["Au", "2a", 0, 0, 0], ["Sb", "2c", 0, 0.5, 0.25], ["Sb", "8g", 0.1317, 0.2506, 0.6328]], "relaxed_in": "r²SCAN+rVV10", "starting_structure": "a guess, made by putting other elements into another crystal's structure, and relaxing or resizing it with learned potentials"}, "values": {"r²SCAN_gap_without_the_coupling_eV": 0.89, "r²SCAN_gap_with_the_coupling_eV": 0.56, "valence_top_at": "Γ", "conduction_bottom_at": "near k = (0.68, 0.01, 0.06)", "valence_spin_splitting_meV": 0, "valence_spin_splitting_coefficient_α_eV_Å": 0.07, "conduction_spin_splitting_meV": 350}, "ground_state": {"method": "r²SCAN+rVV10", "program": "dft", "energy_above_hull_meV_per_atom": 22, "magnetic_order": "none"}, "notes_on_the_results": {"notes": ["Without the coupling, the valence edge at Γ has three levels within 397 meV. With it, the second pair of levels there lies 146 meV lower than the first, and the third 575 meV lower. The closest fit to one threefold level has a split-off energy of 331 meV. That doesn't count as a value, since levels so far apart may be unrelated, and fit by chance.", "Without the coupling, the conduction edge isn't a threefold level that lies clear of the other bands, so it gets no split-off energy.", "Spins at the valence edge: the band's two branches lie within 1 meV of each other. Near Γ they part by 2αk, with a linear coefficient α of 0.07 eV Å across [0 0 1] and next to nothing along it. The two branches carry next to no spin.", "Spins at the conduction edge: the band's two branches lie 353 meV apart. The edge is a valley away from the k-points at which time reversal makes them meet, so it has no linear coefficient. Of such points the band comes nearest to the edge at the zone-boundary point k = (0.5, 0, 0.5), 150 meV higher, near which its branches part by 2αk, with α of 1.23 eV Å roughly along [0 0 1], 0.36 roughly along [0 1 0], and 0.13 at right angles to both."]}, "run_times": {"this_property": ["r²SCAN single point, 2 runs (14 atoms): 14 s (3×3×3 k-mesh) and 25 s (96 k-points) on 4 vCPUs (AMD EPYC).", "r²SCAN single point with band energies, 3 runs (14 atoms, 4×4×4 k-mesh): from 14 s (bands at 43 k-points) to 16 s (bands at 30 k-points) on 16 vCPUs (AMD EPYC), summing to 45 s.", "r²SCAN single point with band energies (14 atoms, 4×4×4 k-mesh, bands at 15 k-points): 27 s on 4 vCPUs (AMD EPYC).", "r²SCAN+SOC single point with band energies (14 atoms, 32 k-points, with a search for the band edges over many further k-points): 92 s on 16 vCPUs (AMD EPYC).", "Together these used 41 vCPU-minutes."]}}